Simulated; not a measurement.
{"formula": "Sr2TiMoO6", "space_group": "C2/m", "property": "band gap", "method": {"name": "HSE06, without phonons or spin–orbit coupling", "program": "dft", "known_error": "In our one test on a magnet of a 4d or 5d metal HSE06's gap was about 2 eV wider than the measured one, and in 44 magnetic insulators of 3d metals it missed by 0.7 eV on average."}, "notes": ["Whether the gap is direct is judged in the zone of the magnetic cell, which is twice as large as the crystal's primitive cell and folds its bands.", "An atomic sphere holds only a third to three quarters of a 4d or 5d ion's spin.", "The remaining notes are on the crystal's structure and ground state.", "The gap in r²SCAN+U may be too narrow, but a U on Mo or W can also open a gap in a crystal that is really a metal.", "r²SCAN+U can choose the wrong magnetic order, or give one to a crystal that really has none.", "With a U, an order of the d orbitals can distort a crystal far more than it really does."], "caution": "Some of these results are doubtful; see the notes after them.", "structure": {"cell": {"a": 9.714, "b": 5.561, "c": 5.593, "beta": 124.76}, "sites": [["Sr", "4i", 0.2507, 0, 0.7517], ["Ti", "2a", 0, 0, 0], ["Mo", "2d", 0, 0.5, 0.5], ["O", "4i", 0.2417, 0, 0.2867], ["O", "8j", 0.0241, 0.2483, 0.776]], "relaxed_in": "r²SCAN+U (U = 1.4 eV on Ti and 2.7 eV on Mo)", "starting_structure": "a calculated one from the Open Quantum Materials Database"}, "values": {"band_gap_eV": 0.53, "gap_type": "indirect", "least_direct_gap_eV": 0.79, "sizes_of_the_largest_moments_within_atomic_spheres_μB": {"Mo": 0.99}}, "ground_state": {"method": "r²SCAN+U", "program": "dft", "energy_above_hull_meV_per_atom": 7, "band_gap_eV": 0.5, "magnetic_order": "antiferromagnetic"}, "notes_on_the_results": {"notes": ["HSE06 can hold up moments and open a false gap in a compound of a 4d or 5d metal that is really a metal, as many ruthenates and molybdates are.", "The remaining notes are on the crystal's structure and ground state.", "The crystal's relaxation began in space group Fm-3m with 10 atoms in the primitive cell, and didn't keep that symmetry."]}, "run_times": {"this_property": ["HSE06 single point with band energies, 2 runs (20 atoms, 36 k-points, bands at 8 k-points, spin-polarised): 52 to 55 s each on 16 vCPUs (AMD EPYC).", "PBEsol+U single point, 2 runs (20 atoms, 12 k-points, spin-polarised): 7 to 8 s each on 4 vCPUs (AMD EPYC).", "PBEsol+U search for the lowest filling of the orbitals (20 atoms, 12 k-points, spin-polarised, light settings): 37 s on 4 vCPUs (AMD EPYC).", "Together these used 32 vCPU-minutes."]}}